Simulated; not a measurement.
{"formula": "Pd2Al3", "space_group": "P-3m1", "property": "barrier to an atom's migration", "of": {"atom": "Al", "mechanism": "interstitial", "path": "the easiest that leads in all three directions"}, "method": {"name": "r²SCAN in a supercell, on paths from nudged elastic bands in the learned potential PET-MAD", "program": "The DFT code, with UPET 0.3.1 and ASE 3.30 for the paths"}, "notes": ["The barrier is the least energy, above the lowest form of one isolated interstitial, at which the hops that were found join into one network in three directions. The energy to make the interstitial, its binding to other defects, and zero-point motion are left out.", "The supercell has 45 atoms and repeats every 8.9 Å, with the crystal's lattice held. The interstitial is neutral, since the crystal is a metal.", "The potential's own values, the hops' lengths, the neighbours at the saddle and the size corrections come from structures that the learned potential PET-MAD relaxed and DFT didn't. The potential was trained on r²SCAN.", "Each energy has its own size correction, for the strain between the defect and its periodic copies, which the potential finds in a cell of 270 atoms.", "Fixed settings of the search for hops, unless a run says otherwise: BFGS relaxes the defect's forms to 0.015 eV/Å or for 150 steps, whichever comes first. A band starts with 5 to 9 images between its ends, and has springs of 1 eV/Å² and the improved tangent. FIRE moves it to 0.3 eV/Å or for 25 steps, and then, with its top image climbing and looser limits for the others, to 0.04 eV/Å or for 80 steps. A band that passes a resting place is split there. A top image that hasn't settled is then moved on its own, by BFGS. A hop is given up if its ends relax to other places, if over 0.12 eV/Å is left on its top image, or if an atom jumps over 2.2 Å between images. In a larger cell BFGS relaxes each form and saddle to 0.01 eV/Å or for 110 steps, with a saddle kept from moving along its band. Any band still running 120 minutes into the search is stopped, and so is any relaxation at 180 minutes.", "Fixed settings of DFT's correction of a hop: it takes up to 10 quasi-Newton steps, which start from the potential's force constants and move no atom over 0.2 Å. They end once the next is predicted to change the energy by under 0.02 eV, or 0.06 after the last that is allowed, and that change is added. A saddle whose first forces reach 0.15 eV/Å (rms) is also tested by a step off it, if any step is left."], "caution": "Some of these results are doubtful; see the notes after them.", "values": {"barrier_in_all_three_directions_eV": 1.07, "hops_calculated_in_DFT": [{"between": "two like interstitial sites", "atoms_move_by_Å": [2.54, 2.54], "saddle_above_the_lowest_form_eV": 1.07}], "neighbours_of_the_atom_that_moves_farthest": {"at_the_limiting_saddle": "3 Pd at 2.51 to 2.59 Å and 5 Al at 2.59 to 3.00 Å", "nearest_other_atom_there": "Al at 3.06 Å", "nearest_Pd_there_had_they_not_moved": "2.49 to 2.69 Å"}, "size_correction_in_the_barrier_eV": 0.01, "by_the_learned_potential_alone": {"barrier_in_all_three_directions_eV": 1.04, "energies_along_the_limiting_hop_without_size_correction_eV": [0.0, 0.32, 0.81, 1.03, 0.8, 0.31, 0.0], "limiting_hop_bows_by_Å": 0.1}}, "structure": {"cell": {"a": 4.219, "c": 5.158}, "sites": [["Pd", "2d", "1/3", "2/3", 0.1572], ["Al", "1a", 0, 0, 0], ["Al", "2d", "1/3", "2/3", 0.6458]], "relaxed_in": "r²SCAN", "starting_structure": "a calculated one from the Materials Project"}, "ground_state": {"method": "r²SCAN", "program": "dft", "energy_above_hull_meV_per_atom": 0, "magnetic_order": "none"}, "notes_on_the_results": {"notes": ["As the potential relaxes it, without DFT, the interstitial is at (0.00, 0.00, 0.50), with 8 Al at 2.69 to 2.88 Å and 6 Pd at 2.88 to 2.95 Å.", "For the interstitial and the saddle, DFT's energy is that of a structure which the potential relaxed and DFT didn't, since DFT's forces on it were already small. The path also needs 1 other kind of hop, with a lower saddle, which this calculation left to the potential.", "On the potential's interstitial and saddle, r²SCAN found forces of 0.06 eV/Å (rms), so small that the energy to be gained by relaxing was only estimated.", "The easiest path, which crosses the crystal along c, takes 0.58 eV, by a calculation that rests partly on structures which only the potential relaxed.", "In the supercell the potential has 0.48 eV for the saddle that limits its own easiest path, and on the same structures, with no atom moved, a second potential, PET-OMat, has 0.47 eV.", "The search follows a limited number of forms and hops, and can miss a lower path. Of 3 candidate hops, 2 were followed to a saddle."]}, "run_times": {"this_property": ["The learned potential PET-MAD, relaxations and nudged elastic bands for an interstitial's hops (46 atoms, at least 2 paths, minima and saddles relaxed again with 271 atoms): 64 s on 16 vCPUs (AMD EPYC).", "The learned potential PET-MAD, finite-difference Hessian to precondition DFT's steps, 2 runs (46 atoms): 30 to 31 s each on 4 vCPUs (AMD EPYC).", "r²SCAN single point, 2 runs (46 atoms, 108 k-points): 28 to 63 s each on 16 vCPUs (AMD EPYC).", "Together these used 45 vCPU-minutes."]}}